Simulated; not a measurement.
{"property": "core-level binding energies and their shifts (XPS)", "surface": "bare hexagonal La₂O₃(0001)", "species": "HF (hydrogen fluoride), after a reaction on the surface. It is split into F (bonded to the surface's La) and H (bonded to the surface's O). Within the adsorbate 1 F–H bond opened. Within the slab 1 La–O bond formed.", "structure_from": "r²SCAN+rVV10 in our DFT code relaxed it, after a search with a learned potential. That search was for the whole adsorbate and met this product on the way, so other products may lie lower, and the barrier to it wasn't calculated. In that functional it lies at -1.63 eV from the clean slab and the free adsorbate.", "series": ["Core levels of the products of the adsorption of the hydrides of C, N, O and F on bare hexagonal La₂O₃(0001), changing the element", "Core levels of the products of the adsorption of the hydrogen halides on bare hexagonal La₂O₃(0001), changing the halogen", "Core levels of the products of the adsorption of fluorinating gases on bare hexagonal La₂O₃(0001), changing the gas", "Core levels of the products of the adsorption of HF on bare oxides, changing the oxide", "Core levels of the products of the adsorption of HF on hexagonal La₂O₃(0001), changing how the surface is ended"], "slab": "The slab was cut from the bulk crystal, with 2 layers of five planes, of which the lowest is held. Its back is bare and relaxed. Here its cell has 54 O, 36 La, F and H in all, on 1.20 nm², which makes 0.83 of the added species per nm².", "definition": "A binding energy is the energy that takes one electron out of that atom's core shell, with the other electrons relaxed and the nuclei held, as in the main line of an X-ray photoelectron spectrum (XPS). It counts from the clean face's vacuum level, with the substrate's own lines held where they are on the clean face, as spectra are aligned in practice. A measured spectrum counts from the sample's Fermi level, and so lies several eV lower, so it's the distances between the lines here, the substrate's included, that compare with one. A shift is this line less the other, so that a positive one is a higher binding energy. Its initial-state part is the change in the depth of the shell's Kohn–Sham level without a hole, and its final-state part is the rest, which is negative where the hole is better screened. Satellites, multiplets and vibrations are left out.", "method": "Plane-wave PAW DFT in VASP 6.6.1, in r²SCAN, HSE06 and PBEsol, all on that one structure, with a cutoff of 450 eV, real-space projectors, Gaussian smearing of 0.05 eV, the Γ point, and the Coulomb kernel cut off across the vacuum. The PAW files are O, La, F and H. Each energy is the difference of two self-consistent total energies, with and without the hole (ΔSCF). The hole is spherical and has no spin, and the rest of the core is frozen. The runs have no spin. The electron leaves the slab. Our own classical correction turns the thin slab, with a hole in every cell, into a thick solid with one hole. It treats the hole as a charge in a layered dielectric (after Komsa and Pasquarello, Phys. Rev. Lett. 110, 095505, 2013), whose permittivity is the slab's own answer to a field in r²SCAN. With a hole the bands' fillings are held, with few or no empty bands, so VASP's warnings of too few bands and of their order are expected. The energy is minimised until a step gains under 3 meV, or for at most 16 steps (twice, if those still gain over 30), in PBEsol from the ground state's orbitals, and then in each other functional from the last one's. That aims at the state which grows out of the ground state, though where the hole pulls an empty level down, electrons can drift into it. Charges are Bader's, from critic2, and count the hole's own. They're only a rough guide to a shift, since a hole makes its atom's basin swell, and the border between two atoms of one element moves easily. So a species' gain of Bader electrons overstates what the hole draws from the slab, most of all where its atom is bonded to the surface. A bond here is a distance within about 0.4 Å of the sum of two covalent radii.", "scale": "The calculation gives only differences, so each functional is made to match one measured line of each element, which no shift depends on: F 1s at 694.31 eV in HF gas (as given by Beach, 1985); O 1s at 539.9 eV in H2O gas (as given by Ozaki et al., 2016).", "known_errors": "Our lab check was on OH, water and small molecules on oxides, half of them on TiO₂. r²SCAN missed 14 measured shifts between two lines of one element in one sample by 0.30 eV on average, or 11% of their mean size (HSE06 by 0.31 eV and PBEsol by 0.29 eV), and by 1.1 at most, and had the right sign in 14 of the 14 of 0.2 eV or more. It missed 4 distances between lines of unlike elements by 0.34 eV on average, or 0.16% (HSE06 by 0.26 eV and PBEsol by 0.53 eV), and by 0.5 at most. That met our own marks. It had no case like this one, with such a species on this sort of substrate, so these values' errors may be larger. On the molecules by which we chose the PAW files, r²SCAN's shifts differed on average from those of all-electron PySCF, whose whole core relaxes, by 0.03 eV for F (3%; 8 molecules; 0.01 eV in the final-state part alone) and 0.03 eV for O (2%; 8 molecules; 0.05 eV in the final-state part alone). In tests on a few insulators and semiconductors, a line moved by 0.03 eV on average and 0.16 at most with the holes twice as far apart, at the same coverage (21 holes, in PBEsol); by 0.03 eV on average and 0.10 at most with a thicker slab (9 holes, in PBEsol); by 0.01 eV on average and 0.08 at most with a finer k-mesh (15 holes, in PBEsol); by 0.03 eV on average and 0.13 at most with a cutoff of 600 eV and exact projectors (9 holes, in r²SCAN). Between our thin slabs of one compound, the distance of the substrate's own lines from each other varies by up to about 0.4 eV (0.7 in SrTiO₃). No shift of a surface species from a free molecule was checked against measurements, and such a one also has the error of the face's vacuum level. The lines are for this coverage, and include the field of the species in the other cells. In three PBEsol tests outside metals, a quarter of the coverage moved a line by 0.14 to 0.37 eV, or 14 to 27% of the species' change to the vacuum level. A line also depends on its structure: bonds 0.02 Å shorter moved one molecule's Hf 4f by 0.22 eV.", "not_calculated": "La's line, which charge transfer splits in two.", "substrate": {"about": "Its own lines are of a hole on one atom near the clean slab's middle, which is only 5 Å under its outermost atoms, moved by their initial-state shifts to the mean of that element's atoms there.", "doubt": "The energy of the hole in O was slow to settle, so such a line, and the shifts from it, are less sure.", "binding_energy_eV": {"O 1s": {"r²SCAN": 533.14, "HSE06": 533.09, "PBEsol": 533.43}}, "electronic_permittivity_in_the_slab's_middle_in_r²SCAN": 4.4, "change_of_the_vacuum_level_from_the_clean_face's_in_r²SCAN_eV": -0.05}, "lines": [{"line": "F 1s", "atom": "F1", "which_is": "F, bonded to 3 La of the surface", "atoms_like_it_with_itself": 1, "bond_lengths_ang": {"surface La": [2.48, 2.54, 2.92]}, "height_over_the_clean_face's_outermost_heavy_atom_ang": 0.9, "doubt": "Its energy was slow to settle, as La₂O₃'s is without a hole too, and so is a little less sure.", "binding_energy_eV": {"r²SCAN": 688.0, "HSE06": 687.92, "PBEsol": 688.06}, "shifts": [{"from": "free HF's F bonded to H", "eV": {"r²SCAN": -6.31, "HSE06": -6.39, "PBEsol": -6.25}, "initial-state_part_in_r²SCAN_eV": -2.48, "final-state_part_in_r²SCAN_eV": -3.83}], "in_r²SCAN": {"bader_charge_without_and_with_the_hole_e": [-0.83, -0.04], "species'_gain_of_bader_electrons_with_the_hole": 0.21, "correction_for_the_hole's_images_already_included_eV": 2.87}}, {"line": "O 1s", "atom": "O2", "which_is": "surface O bonded to H and 3 La", "atoms_like_it_with_itself": 1, "bond_lengths_ang": {"H": [0.96], "La": [2.4, 2.6, 2.63]}, "height_over_the_clean_face's_outermost_heavy_atom_ang": 0.5, "doubt": "Its energy was slow to settle, as La₂O₃'s is without a hole too, and so is a little less sure.", "binding_energy_eV": {"r²SCAN": 535.87, "HSE06": 535.88, "PBEsol": 535.91}, "shifts": [{"from": "the substrate's own line", "eV": {"r²SCAN": 2.73, "HSE06": 2.79, "PBEsol": 2.48}, "initial-state_part_in_r²SCAN_eV": 1.32, "final-state_part_in_r²SCAN_eV": 1.41}], "in_r²SCAN": {"bader_charge_without_and_with_the_hole_e": [-1.38, -0.83], "correction_for_the_hole's_images_already_included_eV": 2.84}}, {"line": "O 1s", "atom": "O3", "which_is": "surface O bonded to 4 La", "atoms_like_it_with_itself": 1, "bond_lengths_ang": {"La": [2.3, 2.35, 2.37, 2.67]}, "height_over_the_clean_face's_outermost_heavy_atom_ang": -0.8, "doubt": "Its energy was slow to settle, as La₂O₃'s is without a hole too, and so is a little less sure.", "binding_energy_eV": {"r²SCAN": 533.11, "HSE06": 533.07, "PBEsol": 533.39}, "shifts": [{"from": "the substrate's own line", "eV": {"r²SCAN": -0.03, "HSE06": -0.02, "PBEsol": -0.03}, "initial-state_part_in_r²SCAN_eV": -0.21, "final-state_part_in_r²SCAN_eV": 0.18}], "in_r²SCAN": {"bader_charge_without_and_with_the_hole_e": [-1.36, -0.84], "correction_for_the_hole's_images_already_included_eV": 2.68}}], "agreement_of_the_functionals": {"shifts_whose_sign_they_agree_on": 2, "shifts_whose_sign_they_disagree_on": 0, "other_shifts_within_0.1_eV_of_zero_in_one_or_more": 1, "their_mean_span": "0.16 eV, or 5% of the shifts' mean size"}, "clean_face's_top_atoms'_binding_energies_in_r²SCAN_eV": ["O bonded to 3 La, 0.0 Å deep: 533.11", "O bonded to 6 La, 2.1 Å deep: 532.89"], "structure": {"about": "In Å, with z along the outward normal. The atoms with lines are numbered, and the rest of the species and the slab's nearest atoms follow.", "cell_ang": [[11.786, 0.0, 0.0], [-5.893, 10.207, 0.0], [0.0, 0.0, 22.0]], "atoms": ["F1 0.00 0.00 0.00", "O2 2.40 -0.95 -0.40", "O3 -1.86 -0.92 -1.72", "H 1.97 -0.78 0.45", "La -3.84 -2.07 -1.59", "La 0.22 -1.99 -1.45", "La -1.62 1.41 -1.34", "La 4.21 -2.05 -1.53", "La 2.13 1.44 -1.39", "La -1.78 -0.90 -4.39", "O 0.26 2.67 -0.83", "O -1.73 -3.44 -3.05", "O -4.05 0.39 -3.05", "O 0.51 0.36 -2.93", "O 2.11 -2.93 -2.86", "O 4.06 0.16 -2.93"]}, "run_times": ["the ground state of a slab in VASP, in PBEsol and then r²SCAN and then HSE06, with its answer to a field (92 atoms): 3,810 s on 16 vCPUs (AMD EPYC).", "a core hole of a slab in VASP, in PBEsol and then r²SCAN and then HSE06, 3 runs (92 atoms): 1,756 to 2,197 s each on 16 vCPUs (AMD EPYC, Intel Xeon)."]}